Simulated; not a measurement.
{"formula": "BaSr2SbN", "space_group": "P4/mmm", "property": "optical response and colour of a metal", "method": {"name": "r²SCAN+rVV10", "program": "dft", "known_error": "In our tests on 21 metals, its reflectance near 633 nm missed the measured one by 4 percentage points in the median, but by 19 to 28 in copper, TiN and AuAl₂, and in an earlier test by 38 in VN."}, "notes": ["The spectrum is that of independent particles, without local fields or spin–orbit coupling. The free electrons' damping isn't calculated, but taken as 0.1 eV. The transitions between bands are smeared by 0.1 eV, and their lifetimes, which would smooth peaks and dips, are left out.", "A reflectance is a flat surface's at normal incidence, and the colour is that of its mirror reflection in daylight. They and ε are means over polarisations. The film is free-standing and has that mean ε, and the sunlight is AM1.5G. The sphere is far smaller than the wavelength, and a value for a range is a mean over photon energy."], "caution": "Some of these results are doubtful; see the notes after them.", "values": {"unscreened_plasma_energy_of_free_electrons_eV": null, "polarisation_of_plasmon_and_onset": "none, as they are those of the mean ε", "lowest_plasmon_eV": null, "interband_onset_eV": 1.1, "reflectance_percent": {"450 nm": 31, "550 nm": 30, "633 nm": 30, "650 nm": 30}, "permittivity_at_633_nm": {"ε1": 10, "ε2": 5.0}, "interband_ε2": {"0.5 eV": 0.49, "0.75 eV": 0.55, "1 eV": 0.63, "1.25 eV": 1.8, "1.5 eV": 2.8, "2 eV": 5.1, "3 eV": 7.1, "5 eV": 6.0}, "colour_CIELAB": {"L*": 62, "a*": 0, "b*": -1, "C*": 1}, "sunlight_absorbed_by_an_opaque_piece_percent": 71, "daylight_through_a_10_nm_film_percent": 52, "width_of_hyperbolic_range_eV": 0.0, "absorption_of_a_small_sphere_in_water_um2_per_um3": {"400 to 700 nm": 8.3, "700 to 1350 nm": 1.6}, "mean_interband_ε2_from_800_to_2500_nm": 1.2}, "structure": {"cell": {"a": 5.211, "c": 5.419}, "sites": [["Ba", "1a", 0, 0, 0], ["Sr", "2e", 0, 0.5, 0.5], ["Sb", "1c", 0.5, 0.5, 0], ["N", "1b", 0, 0, 0.5]], "relaxed_in": "r²SCAN+rVV10", "starting_structure": "a calculated one from the Alexandria database"}, "ground_state": {"method": "r²SCAN+rVV10", "program": "dft", "energy_above_hull_meV_per_atom": 46, "magnetic_order": "none"}, "notes_on_the_results": {"notes": ["In this method it is a semimetal, whose few free carriers depend on how the Fermi level is smeared. Their plasma energy comes out about 0.3 eV, which is too rough to count as a value, and the plasmon gets none either.", "Up to 8 eV, the mean ε₂ of the transitions between bands has local peaks of 11 at 4.2 eV and 4.8 at 6.1 eV. It first reaches 1 at 1.10 eV.", "At 633 nm, depending on the polarisation, it reflects 29% across c and 33% along c, a contrast of 4 points.", "The absorption of a small sphere of it in water has no strong, clear peak between 0.5 and 5 eV, but rises to 82 μm² per μm³ by 5 eV. The sphere's plasmon needs ε₁ near −3.5 and a small ε₂.", "From 5.99 eV to 6.37 eV, ε₁ is negative for one polarisation and positive for another, and that is the widest of several such stretches. But to count as hyperbolic it has to be larger in size than ε₂ in both, and no such range is 0.05 eV wide. Within that stretch it comes nearest at 6.24 eV, where ε is −1.5 + 4.3i across c and 1.9 + 5.3i along c.", "The remaining notes are on the crystal's structure and ground state.", "The ground state's bands, in r²SCAN+rVV10, touch or overlap only slightly, and that functional can close a real gap."]}, "run_times": {"this_property": ["r²SCAN+rVV10 single point with independent-particle optics (5 atoms, 392 k-points, 196-point k-mesh for the optics, 81 bands, k·p interpolation between the k-points): 35 s on 4 vCPUs (AMD EPYC)."]}}